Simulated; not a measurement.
{"formula": "BaBiO2(NO3)", "space_group": "Cm", "property": "electronic permittivity and Born charges", "method": {"name": "HSE06 perturbation theory, with the ions held, on the structure from r²SCAN", "program": "dft", "known_error": "In our tests of HSE06 on 19 crystals without moments, the electronic permittivity was typically 2% from the measured one, and at worst 35% too low."}, "notes": ["The indices and the reflectance, at normal incidence, hold well below the gap and above the vibrations, and the polarisability is by Clausius and Mossotti's relation. A single permittivity is a mean over directions, and the single index and the reflectance follow from the mean electronic permittivity. The principal indices are listed lowest first, and the birefringence is their spread.", "Tensors have x along a and y in the plane of a and b, and a Born tensor is that of the atom at its site's listed position, with a row for each direction of the field. An element's sites are numbered in the structure's order.", "The structure's stability wasn't tested in HSE06.", "The values leave out spin–orbit coupling."], "caution": "The crystal's structure or ground state is in some doubt; see the notes after the results.", "structure": {"cell": {"a": 5.741, "b": 15.435, "c": 6.007, "beta": 89.42}, "sites": [["Ba", "4b", 0, 0.1521, 0], ["Bi", "4b", 0.0066, 0.3138, 0.4985], ["N", "2a", 0.0237, 0, 0.5332], ["N", "2a", 0.5406, 0, 0.0296], ["O", "2a", -0.0719, 0, 0.7236], ["O", "2a", 0.7212, 0, 0.1454], ["O", "4b", 0.071, 0.0705, 0.4418], ["O", "4b", 0.2577, 0.2503, 0.7216], ["O", "4b", 0.2558, 0.2486, 0.2758], ["O", "4b", 0.4527, 0.0707, -0.0281]], "relaxed_in": "r²SCAN", "starting_structure": "a calculated one from the Materials Project"}, "values": {"electronic_permittivity": 3.24, "refractive_index": 1.8, "principal_refractive_indices": [1.763, 1.773, 1.866], "birefringence": 0.103, "reflectance_below_the_gap": 0.082, "electronic_polarisability_Å3_per_formula_unit": 13.6, "electronic_permittivity_tensor": [[3.48, 0, 0.01], [0, 3.14, 0], [0.01, 0, 3.11]], "born_charges_e": [{"site": "Ba", "mean": 2.79, "tensor": [[2.53, 0.03, -0.08], [-0.06, 2.59, -0.05], [0.08, 0.14, 3.26]]}, {"site": "Bi", "mean": 3.29, "tensor": [[4.92, -0.11, 0.04], [-0.15, 2.17, 0], [-0.03, 0.01, 2.79]]}, {"site": "N1", "mean": 2.26, "tensor": [[0.6, 0, -1.08], [0, 3.73, 0], [-1.08, 0, 2.46]]}, {"site": "N2", "mean": 2.2, "tensor": [[2.05, 0, 1.23], [0, 3.63, 0], [1.16, 0, 0.93]]}, {"site": "O1", "mean": -1.22, "tensor": [[-0.68, 0, 0.7], [0, -1.05, 0], [0.54, 0, -1.93]]}, {"site": "O2", "mean": -1.19, "tensor": [[-1.64, 0, -0.61], [0, -1.04, 0], [-0.63, 0, -0.91]]}, {"site": "O3", "mean": -1.28, "tensor": [[-0.62, -0.25, 0.18], [-0.42, -2.18, 0.69], [0.21, 0.56, -1.03]]}, {"site": "O4", "mean": -2.28, "tensor": [[-2.98, 1.01, -0.05], [0.23, -1.54, -0.01], [0, -0.04, -2.3]]}, {"site": "O5", "mean": -2.3, "tensor": [[-2.98, 1.0, 0.03], [0.22, -1.57, -0.02], [0, 0.01, -2.34]]}, {"site": "O6", "mean": -1.26, "tensor": [[-1.02, 0.52, -0.24], [0.66, -2.1, 0.4], [-0.25, 0.28, -0.65]]}]}, "ground_state": {"method": "r²SCAN", "program": "dft", "energy_above_hull_meV_per_atom": 0, "magnetic_order": "none"}, "notes_on_the_results": {"notes": ["The remaining notes are on the crystal's structure and ground state.", "The crystal's relaxation moved far from the starting structure.", "Without spin–orbit coupling, a wide gap in r²SCAN of an oxide of Bi is typically within about 10% of the measured edge of absorption."]}, "run_times": {"this_property": ["HSE06 single point (16 atoms, 3×3×3 k-mesh): 41 s on 16 vCPUs (Intel Xeon).", "HSE06 DFPT permittivity and Born charges with their ground state (16 atoms, 3×3×3 k-mesh, further k-points of its own for the field's response): 3.5 min on 16 vCPUs (Intel Xeon).", "Together these used 67 vCPU-minutes."]}}